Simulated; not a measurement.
{"material": "amorphous Zn₅₅Sn₃₃W₁₂ oxide", "family": "amorphous oxide semiconductors", "design": {"base": "Zn", "second": "Sn", "second_percent": 33, "third": "W", "third_percent": 12, "fourth": null, "fourth_percent": 0}, "nominal_atomic_percent": {"O": 61.09, "Sn": 12.84, "W": 4.67, "Zn": 21.4}, "method": "One cell of this glass, which learned potentials quenched from the melt and DFT then relaxed. One cell's values scatter about the glass's. Springs kept the hot anions from pairing. So fast a quench leaves more disorder than a real glass has, and the composition may really crystallise or unmix. VASP then calculated the cells in r²SCAN+rVV10 at one k-point, without spin. A cell counts as relaxed if no force is over 0.15 eV/Å. A learned potential proposes how the ions follow a strain or a field, and directions in which it slides are pinned. That can leave one cell's modulus a fifth too high. The moduli are Voigt's averages, an upper bound. Neighbours are counted within 1.32 times the cation's usual distance to its three nearest anions, and their means are over the cations. The mean bond length averages each kind of bond's median. The formation energy is from the elements' crystals and molecules, whose runs had their own cutoff and k-meshes, with no correction. The electrons' responses are plain r²SCAN's. ε∞ is from our DFT code, by perturbation theory on a 3×3×3 mesh, with the cells as VASP had relaxed them. The ions' part of κ is VASP's, with Born charges from a finite field at one k-point. The spectrum is VASP's, of independent electrons on a 3×3×3 mesh, with the empty bands raised by HSE06's shift. Tauc's line is fitted where α is 30,000 to 200,000 per cm, and no gap is given where it ends well below the cells' lowest transitions. The index is at 633 nm, from our DFT code's ε∞, with that spectrum's dispersion.", "check_against_measurements": {"summary": "Against measurements on dense films and bulk glasses of oxides and oxynitrides, this method's mean error, and its root-mean-square error in a change, were: density 1% low and 5% (45 cases); Young's modulus 18% low and 21% (29 cases); index 1% high and 3% (34 cases); dielectric constant κ 3% low and 37% (76 cases); Tauc gap 13% low and 23% (31 cases, and 1 with no value). Over amorphous materials of all sorts, they were 1% high and 2% for 50 bond lengths, and 1% high and 13% for 53 coordination numbers. No formation energy or thermal conductivity was compared. Those cases had ε∞ from VASP's finite field at one k-point, so the index and κ with our DFT code's ε∞ haven't been compared with measurements.", "properties": {"density": {"bar": "met", "least_change_taken_as_resolved": "12%"}, "Young's modulus": {"bar": "missed, with an error in a change of 21% (23% among films), against a bar of 11% and 64% for predicting no change", "least_change_taken_as_resolved": "26%"}, "refractive index": {"bar": "missed, with an error in a change of 4.1% among films, against a bar of 3.5% and 19% for predicting no change", "least_change_taken_as_resolved": "7%"}, "dielectric constant κ": {"bar": "missed, with an error in a change of 37% (45% among films), against a bar of 15% and 90% for predicting no change", "least_change_taken_as_resolved": "57%"}, "mean bond length": {"bar": "missed, with an error in a change of 2.7% among films, against a bar of 2% and 22% for predicting no change", "least_change_taken_as_resolved": "4%"}, "mean coordination number": {"bar": "missed, with an error in a change of 13% (15% among films), against a bar of 10% and 69% for predicting no change", "least_change_taken_as_resolved": "17%"}}}, "atoms_in_the_cell": {"O": 63, "Sn": 13, "W": 5, "Zn": 22}, "density_g_per_cm3": 6.533, "youngs_modulus_gpa": 85.565, "mean_coordination": 5.15, "mean_bond_length_angstrom": 2.018, "formation_energy_ev_per_atom": -1.785, "static_dielectric_constant": 16.644, "refractive_index": 2.119, "tauc_gap_ev": 3.246, "bulk_modulus_gpa": 93.242, "shear_modulus_gpa": 31.76, "electronic_dielectric_constant": 4.29, "hse06_gap_between_levels_at_gamma_ev": 3.05, "failures": [], "structure_from_the_learned_potential": {"cubic_cell_side_angstrom": 10.803, "positions_angstrom": {"O": [[7.998, 2.12, 7.536], [9.951, 1.416, 3.221], [2.325, 10.742, 9.984], [4.78, 4.822, 3.768], [1.817, 4.814, 2.343], [2.495, 4.931, 7.893], [5.114, 5.678, 6.617], [5.24, 6.53, 9.109], [3.879, 10.263, 5.554], [1.454, 8.649, 1.125], [9.831, 4.179, 3.437], [10.57, 8.045, 6.547], [6.214, 1.225, 9.532], [10.227, 2.328, 6.492], [3.852, 8.837, 10.789], [9.572, 10.592, 6.011], [8.459, 10.445, 8.592], [2.091, 7.363, 8.778], [1.405, 9.445, 4.272], [2.369, 2.887, 10.503], [10.014, 6.201, 8.832], [6.719, 10.715, 6.556], [9.161, 8.796, 1.003], [2.27, 2.162, 7.499], [7.388, 4.362, 9.881], [3.963, 10.007, 2.855], [5.406, 3.482, 8.39], [7.873, 2.308, 4.424], [9.61, 2.969, 0.872], [6.887, 10.302, 3.618], [8.805, 6.204, 1.287], [0.577, 6.789, 3.397], [7.441, 4.044, 2.391], [5.13, 1.921, 3.378], [7.817, 7.402, 9.868], [2.678, 2.505, 2.364], [3.336, 7.197, 2.862], [2.103, 1.299, 5.045], [5.918, 9.349, 9.1], [1.157, 0.339, 1.789], [5.71, 6.498, 0.99], [9.507, 9.51, 3.411], [6.572, 9.604, 0.968], [7.512, 1.429, 1.684], [2.357, 4.076, 5.077], [2.684, 5.503, 0.162], [1.726, 10.073, 7.239], [2.708, 7.255, 5.724], [7.509, 7.297, 7.038], [0.26, 3.779, 9.049], [7.044, 7.136, 3.301], [5.165, 8.078, 4.798], [9.173, 6.859, 4.797], [10.721, 5.035, 6.037], [4.22, 0.644, 7.803], [4.425, 0.739, 0.72], [5.081, 2.656, 5.943], [10.468, 8.629, 9.675], [8.287, 4.744, 7.411], [7.403, 4.91, 4.93], [10.687, 0.925, 8.683], [0.29, 6.365, 0.248], [4.783, 3.703, 0.867]], "Sn": [[6.048, 1.584, 7.498], [2.859, 10.265, 1.155], [6.161, 3.42, 4.231], [5.698, 0.35, 2.219], [8.454, 5.716, 3.27], [0.778, 4.888, 4.162], [5.632, 7.978, 10.523], [10.568, 8.319, 4.554], [9.377, 6.425, 6.865], [6.462, 5.278, 8.155], [3.294, 8.641, 4.294], [1.798, 6.74, 1.642], [1.243, 5.533, 9.396]], "W": [[8.806, 2.541, 2.335], [9.475, 7.449, 10.574], [2.771, 0.515, 6.604], [9.408, 0.846, 7.467], [3.009, 3.711, 1.099]], "Zn": [[7.23, 9.114, 7.68], [3.724, 6.52, 7.911], [0.973, 0.643, 3.651], [8.512, 0.333, 4.413], [3.767, 3.584, 7.318], [6.465, 6.742, 5.38], [9.21, 4.16, 9.238], [5.818, 9.839, 5.178], [3.393, 2.565, 4.167], [5.889, 2.937, 10.288], [3.674, 5.598, 5.191], [7.135, 5.298, 0.715], [1.578, 8.065, 7.061], [10.628, 9.796, 1.704], [1.472, 1.623, 9.41], [0.853, 3.562, 7.081], [8.769, 3.477, 5.837], [7.724, 8.797, 2.487], [1.613, 8.95, 9.797], [7.301, 10.529, 10.168], [5.193, 6.536, 2.817], [4.456, 10.672, 9.66]]}}, "structure_relaxed_by_dft": {"cubic_cell_side_angstrom": 10.765, "positions_angstrom": {"O": [[8.021, 2.099, 7.522], [9.917, 1.42, 3.184], [2.309, 10.75, 9.935], [4.749, 4.803, 3.737], [1.81, 4.805, 2.342], [2.466, 4.911, 7.852], [5.085, 5.619, 6.605], [5.202, 6.496, 9.093], [3.88, 10.217, 5.539], [1.413, 8.646, 1.141], [9.801, 4.166, 3.402], [10.521, 7.995, 6.564], [6.231, 1.204, 9.499], [10.225, 2.261, 6.43], [3.778, 8.795, 0.006], [9.583, 10.487, 5.928], [8.448, 10.36, 8.545], [2.093, 7.333, 8.765], [1.379, 9.432, 4.27], [2.426, 2.901, 10.464], [9.991, 6.13, 8.808], [6.76, 10.688, 6.519], [9.092, 8.828, 0.929], [2.291, 2.149, 7.491], [7.368, 4.339, 9.867], [3.925, 9.99, 2.841], [5.407, 3.459, 8.373], [7.861, 2.307, 4.389], [9.569, 3.0, 0.826], [6.852, 10.266, 3.6], [8.769, 6.221, 1.297], [0.55, 6.787, 3.411], [7.415, 4.044, 2.38], [5.123, 1.917, 3.363], [7.785, 7.35, 9.806], [2.687, 2.506, 2.368], [3.304, 7.181, 2.867], [2.105, 1.296, 5.036], [5.861, 9.311, 9.055], [1.134, 0.384, 1.766], [5.677, 6.501, 1.002], [9.445, 9.466, 3.364], [6.509, 9.553, 0.961], [7.479, 1.434, 1.644], [2.337, 4.057, 5.084], [2.697, 5.507, 0.178], [1.707, 10.036, 7.219], [2.697, 7.235, 5.719], [7.455, 7.229, 7.041], [0.287, 3.705, 9.035], [7.018, 7.118, 3.294], [5.141, 8.038, 4.772], [9.117, 6.857, 4.808], [10.652, 4.98, 6.0], [4.251, 0.636, 7.755], [4.409, 0.762, 0.708], [5.084, 2.649, 5.916], [10.445, 8.574, 9.597], [8.261, 4.692, 7.39], [7.378, 4.899, 4.917], [10.665, 0.87, 8.626], [0.28, 6.329, 0.257], [4.822, 3.719, 0.892]], "Sn": [[6.066, 1.587, 7.472], [2.825, 10.268, 1.139], [6.146, 3.415, 4.215], [5.668, 0.35, 2.207], [8.435, 5.714, 3.267], [0.778, 4.878, 4.142], [5.563, 7.962, 10.489], [10.492, 8.341, 4.583], [9.337, 6.374, 6.856], [6.452, 5.266, 8.149], [3.268, 8.63, 4.286], [1.77, 6.742, 1.643], [1.24, 5.497, 9.373]], "W": [[8.775, 2.554, 2.302], [9.438, 7.426, 10.533], [2.773, 0.513, 6.594], [9.394, 0.783, 7.404], [3.037, 3.727, 1.113]], "Zn": [[7.188, 9.052, 7.66], [3.707, 6.508, 7.866], [0.963, 0.658, 3.641], [8.476, 0.341, 4.381], [3.772, 3.58, 7.309], [6.433, 6.709, 5.367], [9.187, 4.072, 9.232], [5.808, 9.8, 5.175], [3.399, 2.556, 4.178], [5.893, 2.902, 10.276], [3.657, 5.58, 5.171], [7.078, 5.279, 0.727], [1.564, 8.032, 7.059], [10.566, 9.789, 1.695], [1.424, 1.687, 9.396], [0.869, 3.53, 7.036], [8.774, 3.449, 5.816], [7.679, 8.762, 2.464], [1.607, 8.951, 9.748], [7.305, 10.463, 10.14], [5.165, 6.544, 2.83], [4.442, 10.676, 9.615]]}}, "run_times": ["r²SCAN response to a field in our DFT code, 4 runs (97 to 103 atoms): 29 to 32 s each on one H100."]}